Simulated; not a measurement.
{"formula": "La4CuAl3O12", "space_group": "Im-3m", "property": "lattice thermal conductivity", "of": {"temperature_K": 300}, "method": {"name": "harmonic phonons by finite displacements in r²SCAN", "program": "Our DFT code for the forces and phonopy 4.13 for the interpolation, with our own scripts for the force constants and sums", "known_error": "In our tests of r²SCAN, 11 of 136 crystals with a measured structure had an imaginary mode, and in 7 crystals whose lowest mode was at 20i to 73i cm⁻¹, VASP's lay within 9 cm⁻¹ of it."}, "notes": ["Its magnetic state has less symmetry than its space group, as has any distortion that comes with it, which can split modes, and where it makes two kinds of one named point, the softer is listed.", "The remaining notes are on the crystal's structure and ground state.", "r²SCAN can choose the wrong magnetic order, or give one to a crystal that really has none."], "caution": "Some of these results are doubtful; see the notes after them.", "values": {"conductivity_W_per_m_K": null}, "structure": {"cell": {"a": 7.61}, "sites": [["La", "8c", 0.25, 0.25, 0.25], ["Cu", "2a", 0, 0, 0], ["Al", "6b", 0, 0.5, 0.5], ["O", "12d", 0.25, 0, 0.5], ["O", "12e", 0.255, 0, 0]], "relaxed_in": "r²SCAN", "starting_structure": "a calculated one from the Alexandria database"}, "ground_state": {"method": "r²SCAN", "program": "our DFT code", "energy_above_hull_meV_per_atom": 37, "magnetic_order": "antiferromagnetic"}, "notes_on_the_results": {"notes": ["No conductivity was calculated, since the Boltzmann equation needs every phonon to be real.", "There are imaginary modes at 2 of the 5 wavevectors that were calculated. The lowest calculated mode is 141i cm⁻¹ at H. It has 100% of its kinetic energy on O. O moves furthest. So the crystal would distort at 0 K, unless zero-point motion prevents it. Heat can make such a structure stable, which harmonic phonons can't show.", "The remaining notes are on the crystal's structure and ground state.", "Without a U, the gap in r²SCAN of a compound with moments on an open d shell can be several times too narrow."]}, "run_times": {"this_property": ["Our DFT code, r²SCAN single point, 87 runs (spin-polarised): from 17 s (40 atoms, 64 k-points) to 2.5 min (80 atoms, 32 k-points) on 16 vCPUs, summing to 1.7 h.", "Our DFT code, PBEsol+U single point (40 atoms, 32 k-points, spin-polarised): 37 s on 4 vCPUs (Intel Xeon).", "Our DFT code, PBEsol+U single point (40 atoms, 96 k-points, spin-polarised): 10 s on 16 vCPUs (AMD EPYC).", "Our DFT code, PBEsol+U relaxation (40 atoms, 32 k-points, spin-polarised, 5 steps): 11 s on 16 vCPUs (AMD EPYC).", "Our DFT code, PBEsol+U single point with band energies, 2 runs (40 atoms, 96 k-points, spin-polarised): 29 s (bands at 55 k-points) and 29 s (bands at 46 k-points) on 16 vCPUs (AMD EPYC).", "Our DFT code, PBEsol+U DFPT permittivity and Born charges with their ground state (40 atoms, 48 k-points, further k-points of its own for the field's response, spin-polarised): 93 s on 16 vCPUs (AMD EPYC).", "phonopy, phonon spectrum and thermal properties from given force constants (20 atoms): 6 s on 4 vCPUs (AMD EPYC).", "phonopy, phonon density of states from given force constants (20 atoms): 3 s on 4 vCPUs (AMD EPYC).", "Together these used 28 vCPU-hours."]}}